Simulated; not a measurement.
{"formula": "ZnSiN2", "space_group": "Pna2_1", "property": "point defect", "of": {"defect": "Al on Si's site"}, "method": {"name": "r²SCAN supercell at one k-point, searched from several starting structures in PBEsol, corrected for its size, and set against HSE06's band edges, with the energies of the states that are stable or nearly so from a larger supercell of 160 atoms", "program": "VASP 6.6.1, with our DFT code for the band edges and the permittivity, and pydefect 0.10.1 for the correction", "known_error": "Twenty-four acceptors' levels were 0.26 eV from measured ones on average, and mostly too deep, and localised holes were up to 0.8 eV too deep; formation energies were 0.5 eV off for Schottky and Frenkel pairs, nearly all in halides, and a like calculation of neutral oxygen vacancies was 0.8 eV off; those tests had no larger supercell, with which 21 acceptors' error fell from 0.22 to 0.16 eV."}, "notes": ["Charges from +3 to −1 were calculated, in a supercell of 64 atoms whose images lie 9.6 Å apart. There, at one mean-value k-point, away from Γ, VASP relaxed 34 defect structures with PBEsol, and then, with r²SCAN, the best at each charge that the defect held. A relaxation stops, often at its first step in the second functional, once it is predicted to gain under 4 meV more in the first or 8 meV in the second, and that gain is counted. One that runs out of steps may have up to 50 meV left. The size correction (after Kumagai and Oba) uses a static permittivity of 9.0 to 9.8 by axis.", "The remaining notes are on the crystal's structure and ground state.", "The gap in r²SCAN is typically 20 to 30% too narrow, by our tests."], "caution": "Some of these results are doubtful; see the notes after them.", "values": {"host_band_gap_eV": 4.85, "stable_charges": [0, -1], "further_charges_may_be_stable": true, "transition_levels": [{"charges": "0/-1", "above_valence_band_eV": 0.68, "below_conduction_band_eV": 4.17}], "formation_energy_with_fermi_level_at_valence_band_top_eV": {"+1": 3.05, "0": 2.74, "-1": 3.42}, "formation_energy_with_fermi_level_in_mid_gap_eV": 0.99, "growth_for_these_energies": {"favours_the_defect": "most", "chemical_potentials_from_elements_at_0_K_eV": {"Al": -2.23, "Si": -1.81}, "in_equilibrium_with": ["N₂ gas at 1000 K and 1 bar", "elemental Zn", "solid AlN from the Materials Project"]}, "unpaired_electrons": {"0": 1, "-1": 0}}, "structure": {"cell": {"a": 5.235, "b": 6.254, "c": 5.022}, "sites": [["Zn", "4a", 0.0836, 0.1245, 0], ["Si", "4a", 0.0727, 0.6251, 0.001], ["N", "4a", 0.0555, 0.5988, 0.3469], ["N", "4a", 0.1077, 0.1519, 0.4055]], "relaxed_in": "r²SCAN", "starting_structure": "a calculated one from the Materials Project"}, "ground_state": {"method": "r²SCAN", "program": "our DFT code", "energy_above_hull_meV_per_atom": 0, "magnetic_order": "none"}, "notes_on_the_results": {"notes": ["Aligned by the mean electrostatic potential, HSE06's valence-band top lies 0.70 eV below r²SCAN's, and its conduction-band bottom 0.24 eV above r²SCAN's, whose gap is 3.91 eV with the supercell's settings. Unless it is said below, a deep level stays put while those edges move, so its depth changes by that edge's shift.", "With r²SCAN, VASP also relaxed the states that are stable or nearly so in a larger supercell, of 160 atoms whose images lie 12.5 Å apart, and corrected them likewise. That changed their energies by +0.01 eV at 0 with the hole trapped and −0.02 eV at −1. The results include those changes, while the structures, the relaxation that follows a capture and any other state's energy are the first cell's. Counting from the valence-band top, the first cell alone gave (0/−1) at 0.71 eV.", "At the level (0/−1) the hole is localised on a single N (one with 1 Al, 1 Si and 2 Zn neighbours), though it is at the point of spreading. Its energy is taken from the orbital that it empties, in the distorted cell with that orbital filled, since r²SCAN would spread it out, and moves with the valence-band top from r²SCAN to HSE06. It isn't known whether the defect can turn positive, since no starting structure put a second hole into the first one's distortion.", "At a charge of −1, it has 4 N at 1.84 Å, where Si had 4 N at 1.75 Å. At a charge of 0 the defect has the localised hole. 41% of its orbital is on one N, with 19% in all on two Zn nearby. The N's bond to Si, of 1.71 Å, lengthens by 0.04 Å, its bond to Al, of 1.84 Å, lengthens by 0.05 Å, and its 2 bonds to Zn, of 1.99 Å, lengthen by between 0.05 and 0.08 Å.", "At a charge of +1 it or the atoms near it can rearrange, but the best such structure that was found misses being stable by 0.32 eV where it comes nearest: it has 4 N at 1.78 to 1.85 Å, where Si had 4 N at 1.75 Å, and lies 0.3 Å off the site, and two N have formed a bond of 1.66 Å.", "The following capture's numbers are only for information, and aren't settled, since the carrier is loosely trapped, and in GaN such a one's emission came out 0.8 eV too low. At a charge of 0 the defect can capture an electron from the conduction-band bottom, which frees 4.17 eV. The atoms then move, by 0.9 amu^½ Å in mass-weighted distance, and give 0.48 eV to phonons, so the emission peaks at 3.70 eV. Of that relaxation, 0.21 eV is the correction for the cell's size, mostly for the ions' polarisation beyond it. The motion and its forces are only those within the cell. By the forces that set off that motion, the phonons' mean energy is 77 meV, and so the Huang–Rhys factor is 6.2. That makes the band 0.45 eV wide at half its height in the cold, and 0.47 eV at 300 K. The two states' parabolas cross 7.1 eV up, which is the classical barrier to capture without light. Any error in HSE06's gap passes into these energies.", "N₂ is taken as no richer than at 1000 K and 1 bar, and all else is at 0 K. With the Fermi level less than 1.44 eV below the conduction-band bottom its energy is below zero, so it would form until it had pushed the Fermi level back.", "In GaN, two holes that spread as far over their neighbours as this one still came out about 0.2 eV too deep in the larger supercell. Only the nearest neighbours are listed, so longer bonds may be left out. HSE06 often makes so wide a gap too narrow, by a few tenths of an eV or, in the widest, by over 2 eV, so levels may lie further from one edge or both than is given, and one just inside the true gap may be missed. The edges' error also passes into the formation energies of charged states, and of those with a shallow or localised carrier."]}, "run_times": {"this_property": ["Our DFT code, r²SCAN single point (16 atoms, 72 k-points): 8 s on 4 vCPUs (Intel Xeon 6975P-C).", "Our DFT code, HSE06 single point with band energies (16 atoms, 36 k-points, bands at 8 k-points): 66 s on 16 vCPUs (AMD EPYC).", "Our DFT code, r²SCAN single point with band energies (16 atoms, 108 k-points, bands at 4 k-points): 10 s on 4 vCPUs (AMD EPYC).", "Our DFT code, r²SCAN DFPT Γ-point phonons, permittivity and Born charges with their ground state (16 atoms, 72 k-points, further k-points of its own for the field's response): 4 s on one H100 GPU.", "pydefect, finite-size charge corrections, 42 runs: 2 to 3 s each on 4 vCPUs, summing to 86 s.", "Its runs, timed or not, include those on the perfect crystal, and any on an element, but not those behind its hull of competing phases."]}}